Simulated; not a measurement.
{"formula": "La2Pt4AgAs3", "space_group": "P-4m2", "property": "Bader charges", "method": {"name": "r²SCAN, with Bader's analysis of the density", "program": "our DFT code", "known_error": "In our tests on over 100 crystals, our DFT code's and VASP's mean charges of an element differed by 0.01 e in the median, and by about 0.3 e at most, in perchlorates, where our DFT code's match a calculation with all the electrons."}, "notes": ["Sites are numbered by element in the order of the structure's list, and are given only where an element's atoms differ by 0.05 e or more.", "A Bader charge is not an oxidation state: in a salt it's usually smaller, and in an alloy it also counts how the atoms share the space.", "Our own script averages the atoms' charges, and gives any maximum of the density on a bond between two like atoms of a non-metal or metalloid to those atoms.", "Electrons between the atoms, as in an electride, count as an atom's unless the density has a maximum there.", "The values leave out spin–orbit coupling."], "structure": {"cell": {"a": 4.419, "c": 10.264}, "sites": [["La", "2g", 0, 0.5, 0.2434], ["Pt", "1a", 0, 0, 0], ["Pt", "1b", 0.5, 0.5, 0], ["Pt", "2g", 0, 0.5, 0.6385], ["Ag", "1c", 0.5, 0.5, 0.5], ["As", "1d", 0, 0, 0.5], ["As", "2g", 0, 0.5, 0.8739]], "relaxed_in": "r²SCAN", "starting_structure": "a calculated one from the Alexandria database"}, "values": {"mean_charges_e": {"La": 1.7, "Pt": -0.77, "Ag": -0.01, "As": -0.1}, "charges_of_unlike_sites_e": {"Pt1": -0.67, "Pt2": -0.68, "Pt3": -0.87, "As1": -0.22, "As2": -0.04}, "mean_basin_volumes_Å3": {"La": 21.3, "Pt": 21.8, "Ag": 17.5, "As": 17.7}}, "ground_state": {"method": "r²SCAN", "program": "our DFT code", "energy_above_hull_meV_per_atom": 127, "magnetic_order": "none"}, "run_times": {"this_property": ["Our DFT code, r²SCAN single point with Bader charges (10 atoms, 432 k-points): 58 s on 4 vCPUs (Intel Xeon)."]}}